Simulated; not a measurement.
{"formula": "Y3Mg3RhPtCu", "space_group": "P-6", "property": "relaxed structure and formation energy", "method": {"name": "r²SCAN", "program": "dft", "known_error": "On alloys and other crystals with few anions or none in our tests, it missed measured formation enthalpies by 0.05 eV per atom and volumes by 1.5% on average. Its competing phases and elements may have used any of our builds. Put on one zero, their energies agreed within 0.13 meV per atom in nine of ten, but about one magnetic run in fifty ended in another state."}, "notes": ["A learned potential took the relaxation's first steps, and DFT finished it. No distortion of lower symmetry was looked for, except any that an order of spins or orbitals brings, so the crystal may be unstable against one.", "The values with spin–orbit coupling rest on a further run, with no atom moved. All the others leave it out.", "The hull is built from a list of measured and predicted phases of these elements, in the same method. Most of those were relaxed by a learned potential and then loosely by DFT, which in a few left the potential's cell as it was.", "In our tests the cohesive energies of 22 transition metals missed by 0.4 eV per atom on average, and a compound carries its elements' errors in proportion.", "The states at the Fermi level are averaged over about 0.1 eV.", "Our list of phases has no other structure of this formula, so none was compared."], "values": {"formation_energy_eV_per_atom": -0.629, "energy_above_hull_meV_per_atom": 1, "cohesive_energy_eV_per_atom": 4.24, "band_gap_eV": 0.0, "states_at_fermi_level_per_eV_per_atom": 0.76, "unenhanced_sommerfeld_coefficient_mJ_per_K2_per_mol_of_atoms": 1.79, "density_g_per_cm3": 6.18, "volume_Å3_per_atom": 20.94, "magnetic_order": "none", "formation_energy_with_spin_orbit_eV_per_atom": -0.622, "band_gap_with_spin_orbit_eV": 0.0, "states_at_fermi_level_with_spin_orbit_per_eV_per_atom": 0.74, "dimensions_of_bonding": 3, "is_polar": false, "nearest_neighbours_Å": {"Mg–Cu": 2.68, "Mg–Pt": 2.86, "Mg–Rh": 2.87, "Y–Rh": 2.95}, "neighbours": {"Y": "2 Rh at 2.95 Å, 2 Pt at 3.01 Å, 1 Cu at 3.09 Å and 6 Mg (2 at 3.21, 2 at 3.32 and 2 at 3.35 Å)", "Mg": "2 Cu at 2.68 Å, 1 Pt at 2.86 Å, 1 Rh at 2.87 Å, 2 Mg at 3.13 Å and 6 Y (2 at 3.21, 2 at 3.32 and 2 at 3.35 Å)", "Rh": "3 Mg at 2.87 Å and 6 Y at 2.95 Å", "Pt": "3 Mg at 2.86 Å and 6 Y at 3.01 Å", "Cu": "6 Mg at 2.68 Å and 3 Y at 3.09 Å"}, "shortest_distances_of_other_pairs_Å": {"Y–Y": 3.8, "Rh–Rh": 3.95, "Pt–Pt": 3.95, "Cu–Cu": 3.95}, "lowest_mixture_of_other_formulas": [{"formula": "Y3Mg3Pt2Cu", "space_group": "P-62m", "share_of_atoms": 0.5, "formation_energy_eV_per_atom": -0.747, "structure_is_from": "OQMD"}, {"formula": "YMgRh", "space_group": "Pnma", "share_of_atoms": 0.333, "formation_energy_eV_per_atom": -0.664, "structure_is_by_analogy": true}, {"formula": "Y2MgCu2", "space_group": "P4/mbm", "share_of_atoms": 0.106, "formation_energy_eV_per_atom": -0.232, "structure_is_from": "the Materials Project"}, {"formula": "Y5Mg13Cu5", "space_group": "Cmcm", "share_of_atoms": 0.061, "formation_energy_eV_per_atom": -0.157, "structure_is_from": "the Materials Project"}], "energy_above_that_mixture_meV_per_atom": 1}, "structure": {"cell": {"a": 7.417, "c": 3.955}, "sites": [["Y", "3j", 0.0799, 0.3278, 0], ["Mg", "3k", 0.4234, 0.3344, 0.5], ["Rh", "1b", 0, 0, 0.5], ["Pt", "1d", "1/3", "2/3", 0.5], ["Cu", "1e", "2/3", "1/3", 0]], "relaxed_in": "r²SCAN", "before_relaxation": {"source": "a calculated one from the Open Quantum Materials Database", "space_group": "P-6", "cell": {"a": 7.446, "c": 3.965}, "sites": [["Y", "3j", 0.0788, 0.3279, 0], ["Mg", "3k", 0.4201, 0.3328, 0.5], ["Rh", "1b", 0, 0, 0.5], ["Pt", "1d", "1/3", "2/3", 0.5], ["Cu", "1e", "2/3", "1/3", 0]]}}, "notes_on_the_results": {"notes": ["The formation energy is relative to hcp Y (ferromagnetic in r²SCAN, unlike the real metal; the moments lower that metal by about 40 meV per Y atom), hcp Mg, fcc Rh, fcc Pt and fcc Cu.", "No lower state came from starting with parallel or opposed spins. The first, coarse run had moments, which died in the relaxation."]}, "run_times": {"relaxation_and_ground_state": ["The learned potential PET-MAD, first guess at the structure, which DFT may not use (9 atoms): 18 s on 4 vCPUs (AMD EPYC).", "r²SCAN single point, 9 runs (9 atoms): from 12 s (250 k-points, light settings) to 30 s (637 k-points) on 4 vCPUs (AMD EPYC), summing to 2.8 min.", "r²SCAN single point, 5 runs (spin-polarised, light settings): from 14 s (9 atoms, 225 k-points) to 41 s (18 atoms, 162 k-points) on 16 vCPUs (AMD EPYC), summing to 2.3 min.", "r²SCAN relaxation, 2 runs (9 atoms, 5 steps): 12 s (637 k-points) and 16 s (250 k-points, spin-polarised) on 16 vCPUs (AMD EPYC).", "r²SCAN single point with band energies (9 atoms, 270 k-points, bands at 152 k-points): 17 s on 16 vCPUs (AMD EPYC).", "r²SCAN single point with density of states (9 atoms, 128 k-points, 1,024-point k-mesh for the density of states): 26 s on 4 vCPUs (AMD EPYC).", "r²SCAN+SOC single point with density of states (9 atoms, 128 k-points, 1,024-point k-mesh for the density of states): 25 s on 16 vCPUs (AMD EPYC).", "Together these used 70 vCPU-minutes."]}}